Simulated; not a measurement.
{"formula": "CaLaMgAl2Si3O12(OH)", "space_group": "P2_1/m", "property": "lattice thermal conductivity", "of": {"temperature_K": 600}, "method": {"name": "the phonons' Boltzmann equation with three-phonon, four-phonon and isotope scattering, and wave-like tunnelling between branches, on forces from r²SCAN", "program": "The DFT code, phono3py 4.13 and FourPhonon 1.3, with our own scripts for the force constants", "known_error": "In our test of r²SCAN near 300 K on 7 crystals with such strongly damped phonons, it was typically a factor of 1.4 from the measured value, and mostly too low. None of those was a metal or a magnet, or held hydrogen."}, "notes": ["The crystal is taken as perfectly ordered, and any mixing of its elements on one kind of site, as in a solid solution, would usually lower the conductivity, and greatly if their masses differ widely.", "The conductivity is a mean over directions, for the perfect lattice as it is at 0 K, whether or not that survives to this temperature.", "The force constants were fitted to the forces in 70 randomly displaced supercells, with Born charges found by perturbation theory with r²SCAN.", "The strongest bonds set the cubic forces' share, which says little of a loosely held atom.", "The carriers' medians are weighted by the heat that each mode carries, and that of the free path needn't be the product of the other two. These medians follow whichever modes still carry the heat, so more scattering can raise them.", "Branches are counted from the lowest at each wavevector.", "The phonons' mesh has 105 wavevectors, and a listed mode's share of the heat is that of all its equivalent wavevectors together. The modes nearest Γ also stand for the longer waves that the mesh misses, so their shares, and those of the lowest frequencies, depend on the mesh. The four-phonon rates are sampled at random, so the lifetime and share of a mode that is scattered mostly that way can be far off.", "Tunnelling between branches is in the conductivity, and is left out of the shares of the heat and of the medians.", "Hydrogen's zero-point motion is large, and its effect on the force constants is left out. In our test, r²SCAN gave LiH 1.5 times its measured conductivity, and NaH 3 times a pressed pellet's.", "An element's sites are numbered in the order in which the structure lists them.", "Wavevectors q are in the reciprocal axes of the conventional cell.", "The remaining notes are on the crystal's structure and ground state.", "The gap in r²SCAN is typically 20 to 30% too narrow, by our tests."], "caution": "Some of these results are doubtful; see the notes after them.", "structure": {"cell": {"a": 8.921, "b": 5.667, "c": 10.113, "beta": 114.45}, "sites": [["Ca", "2e", 0.2368, 0.25, 0.348], ["La", "2e", 0.4071, 0.25, 0.0741], ["Mg", "2e", 0.2922, 0.25, 0.711], ["Al", "2a", 0, 0, 0], ["Al", "2c", 0, 0, 0.5], ["H", "2e", 0.0552, 0.25, 0.8183], ["Si", "2e", 0.6643, 0.25, 0.4612], ["Si", "2e", 0.6846, 0.25, 0.7821], ["Si", "2e", 0.8178, 0.25, 0.1815], ["O", "2e", 0.0465, 0.25, 0.6253], ["O", "2e", 0.079, 0.25, 0.9226], ["O", "2e", 0.4884, 0.25, 0.3259], ["O", "2e", 0.535, 0.25, 0.8295], ["O", "2e", 0.6233, 0.25, 0.6058], ["O", "2e", 0.9367, 0.25, 0.0926], ["O", "2e", 0.9565, 0.25, 0.3519], ["O", "4f", 0.2058, 0.5114, 0.1567], ["O", "4f", 0.2347, 0.5071, 0.5352], ["O", "4f", 0.3058, 0.5246, 0.8588]], "relaxed_in": "r²SCAN", "starting_structure": "a calculated one from the Materials Project"}, "values": {"conductivity_W_per_m_K": 2.3, "conductivity_by_axis_W_per_m_K": {"a": 2.1, "b": 2.7, "c": 2.0}, "principal_conductivities_W_per_m_K": [2.0, 2.2, 2.7], "isotopically_pure_conductivity_W_per_m_K": 2.3, "conductivity_in_100_nm_grains_W_per_m_K": 2.1, "conductivity_by_axis_within_one_100_nm_grain_W_per_m_K": {"a": 1.9, "b": 2.5, "c": 1.9}, "frequency_below_which_heat_is_carried_in_100_nm_grains_cm-1": {"50%": 98, "90%": 492}, "percent_of_heat_by_the_lowest_three_branches_in_100_nm_grains": 39, "lattice_thermal_diffusivity_mm2_per_s": 0.68, "isochoric_heat_capacity_MJ_per_m3_K": 3.37, "heat_carriers": {"median_free_path_nm": 6.3, "median_speed_km_per_s": 3.0, "median_lifetime_ps": 2.2, "percent_of_heat_capacity_that_carries_half_the_heat": 0.49}, "frequency_below_which_heat_is_carried_cm-1": {"50%": 75, "90%": 467}, "percent_of_heat_by_frequency_cm-1": {"0 to 100": 59, "100 to 200": 16, "200 to 300": 8, "300 to 400": 4, "400 to 500": 5, "500 to 600": 4, "over 600": 4}, "percent_of_heat_by_branch": {"1": 12, "2": 28, "3": 4, "4": 11, "5": 6, "6": 1, "7 to 132": 38}, "modes_that_carry_the_most_heat": [{"branch": 2, "at": "q = (1/5, 0, 0)", "equivalent_wavevectors": 2, "frequency_cm-1": 37, "speed_km_per_s": 4.6, "lifetime_ps": 16, "percent_of_heat": 7.0}, {"branch": 4, "at": "q = (1/5, 0, 0)", "equivalent_wavevectors": 2, "frequency_cm-1": 67, "speed_km_per_s": 7.7, "lifetime_ps": 5.2, "percent_of_heat": 6.4}, {"branch": 2, "at": "q = (0, 1/7, 0)", "equivalent_wavevectors": 2, "frequency_cm-1": 41, "speed_km_per_s": 4.7, "lifetime_ps": 11, "percent_of_heat": 5.6}, {"branch": 2, "at": "q = (1/5, 0, −1/3)", "equivalent_wavevectors": 2, "frequency_cm-1": 53, "speed_km_per_s": 4.3, "lifetime_ps": 7.0, "percent_of_heat": 4.1}, {"branch": 4, "at": "q = (1/5, 0, −1/3)", "equivalent_wavevectors": 2, "frequency_cm-1": 74, "speed_km_per_s": 5.3, "lifetime_ps": 3.3, "percent_of_heat": 3.0}, {"branch": 1, "at": "q = (1/5, 1/7, 0)", "equivalent_wavevectors": 4, "frequency_cm-1": 50, "speed_km_per_s": 4.0, "lifetime_ps": 4.3, "percent_of_heat": 2.7}, {"branch": 5, "at": "q = (1/5, 1/7, 0)", "equivalent_wavevectors": 4, "frequency_cm-1": 98, "speed_km_per_s": 5.4, "lifetime_ps": 2.2, "percent_of_heat": 2.5}, {"branch": 2, "at": "q = (1/5, 1/7, 0)", "equivalent_wavevectors": 4, "frequency_cm-1": 53, "speed_km_per_s": 4.0, "lifetime_ps": 3.8, "percent_of_heat": 2.4}], "heat_capacity_weighted_anharmonic_linewidth_percent_of_frequency": 4.1, "cubic_forces_at_classical_thermal_displacements_percent_of_harmonic": 19, "four_phonon_percent_of_heat_carrying_phonons_scattering": 15, "tunnelling_percent_of_conductivity": 46}, "ground_state": {"method": "r²SCAN", "program": "dft", "energy_above_hull_meV_per_atom": 0, "magnetic_order": "none"}, "notes_on_the_results": {"notes": ["The direction of the lowest principal value lies 15° from c.", "The conductivity would be 12% higher without four-phonon scattering, and unchanged in the relaxation-time approximation.", "Our own correction for the longest sound waves, which phono3py's mesh samples poorly, gives 9% of the conductivity.", "The grains' walls are taken to scatter every phonon. The conductivity in grains includes 1.0 W/(m K) of tunnelling, which was calculated again with the walls' scattering added to the modes' widths. The values by axis within one grain include tunnelling.", "Tunnelling isn't calculated again for the mean values without four-phonon scattering and with one isotope of each element, but is held at 1.0 W/(m K).", "By the fitted force constants, the lowest optical mode at Γ is 53 cm⁻¹, moving the atoms mostly along b, with 58% of its kinetic energy on La and 28% on O (16% on O4); and the lowest mode of the waves that double the cell, at q = (0, 0, 1/2), is 47 cm⁻¹, moving the atoms mostly along b, with 86% of its kinetic energy on La and 10% on O. A mode can be low because its atoms are heavy, so these shares needn't show which atom is held most loosely.", "At 600 K its phonons are strongly damped. Heat then also shifts their frequencies, which is left out, and can change the value by a third or more.", "A separate calculation of its harmonic spectrum, by frozen waves, found no imaginary mode at its own wavevectors."]}, "run_times": {"this_property": ["Drawing of randomly displaced supercells: 7 s on 4 vCPUs (Intel Xeon).", "r²SCAN single point, 74 runs: from 11 s (132 atoms, 4 k-points) to 49 s (220 atoms, 4 k-points) on 16 vCPUs, summing to 31 min.", "r²SCAN DFPT permittivity and Born charges with their ground state (44 atoms, 24 k-points, further k-points of its own for the field's response): 28 s on 16 vCPUs (AMD EPYC).", "phono3py and FourPhonon, phonon Boltzmann transport with three-phonon scattering and randomly sampled four-phonon processes, after a fit of force constants to given forces (44 atoms, 105 three-phonon q-points): 29 min on 16 vCPUs (AMD EPYC).", "Together these used 16 vCPU-hours."]}}